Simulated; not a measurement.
{"formula": "W7MoSe16", "space_group": "P-6m2", "property": "Seebeck coefficient against doping and temperature", "of": {"carriers": "holes"}, "method": {"name": "Boltzmann equation at a constant relaxation time, on HSE06's bands with spin–orbit coupling, as our own script fitted them to its levels and r²SCAN's", "program": "The DFT code and BoltzTraP2 26.3.1", "known_error": "In our only tests with gaps over 1 eV in r²SCAN, on three oxides and TiCoSb, whose gaps reach 2.2 eV, it fell short of all 14 measured coefficients, typically by a third. Our checks add no k-points between the lines that a note describes, so a value can occasionally be off by several times what they show, above all where many bands cross near an edge, as in a supercell."}, "notes": ["Each mass is that of one parabolic band with as many holes and the same conductivity or Seebeck coefficient.", "The values without an axis are for grains of all orientations side by side.", "While one sign of carrier conducts, the coefficient depends on how the relaxation time changes with energy, and not on its length. The second set of values has scattering in proportion to the density of states, which in doped crystals missed measurements by more, nearly always falling short, and sometimes had the wrong sign.", "The highest power factor is sought among the dopings of 10¹⁷ to 10²¹ per cm³ that give the coefficient the carriers' own sign, and leave the Fermi level within 0.5 eV of the gap.", "Doping only moves the Fermi level in the static crystal's bands, which is crude at 10²¹ per cm³. Phonon drag and polarons are left out, and whether the crystal can be so doped or so heated isn't calculated."], "caution": "The crystal's structure or ground state is in some doubt; see the notes after the results.", "structure": {"cell": {"a": 6.602, "c": 13.143}, "sites": [["W", "1a", 0, 0, 0], ["W", "3j", 0.5, 0.5, 0], ["W", "3k", 0.8327, 0.1673, 0.5], ["Mo", "1d", "1/3", "2/3", 0.5], ["Se", "2g", 0, 0, 0.3737], ["Se", "2h", "1/3", "2/3", 0.1267], ["Se", "6n", 0.5001, 0.4999, 0.3734], ["Se", "6n", 0.8333, 0.1667, 0.1267]], "relaxed_in": "r²SCAN+rVV10", "starting_structure": "an ordered model of a disordered alloy, made by putting other elements into a structure from the Materials Project or the Crystallography Open Database and relaxing it with the learned potential PET-OMat"}, "values": {"net_doping_per_cm3": [1e+18, 1e+19, 1e+20, 1e+21], "seebeck_coefficient_microvolt_per_K": {"300 K": [509, 314, 139, 34], "600 K": [604, 406, 216, 67], "900 K": [654, 457, 263, 93]}, "seebeck_coefficient_with_scattering_by_density_of_states_microvolt_per_K": {"300 K": [434, 244, 95, 19], "600 K": [539, 343, 160, 38], "900 K": [595, 398, 208, 55]}, "seebeck_coefficient_by_axis_microvolt_per_K": {"a": {"300 K": [516, 321, 143, 36], "600 K": [610, 412, 220, 67], "900 K": [658, 461, 266, 91]}, "c": {"300 K": [479, 285, 118, 18], "600 K": [574, 376, 189, 69], "900 K": [629, 434, 242, 108]}}, "conductivity_over_relaxation_time_1e18_per_ohm_m_s": {"300 K": [0.041, 0.41, 4.2, 33], "600 K": [0.04, 0.4, 4.0, 33], "900 K": [0.038, 0.37, 3.7, 31]}, "conductivity_over_relaxation_time_by_axis_1e18_per_ohm_m_s": {"a": {"300 K": [0.048, 0.49, 5.2, 45], "600 K": [0.051, 0.51, 5.1, 44], "900 K": [0.048, 0.48, 4.8, 41]}, "c": {"300 K": [0.025, 0.25, 2.1, 8.8], "600 K": [0.019, 0.19, 1.8, 10], "900 K": [0.016, 0.16, 1.5, 11]}}, "undoped_seebeck_coefficient_microvolt_per_K": {"600 K": -41, "900 K": -46}, "undoped_seebeck_coefficient_with_scattering_by_density_of_states_microvolt_per_K": {"600 K": 372, "900 K": 265}, "undoped_seebeck_coefficient_by_axis_microvolt_per_K": {"a": {"600 K": 148, "900 K": 63}, "c": {"600 K": -567, "900 K": -407}}, "undoped_conductivity_over_relaxation_time_1e18_per_ohm_m_s": {"600 K": 1.2e-05, "900 K": 0.0021}, "undoped_conductivity_over_relaxation_time_by_axis_1e18_per_ohm_m_s": {"a": {"600 K": 1.3e-05, "900 K": 0.0024}, "c": {"600 K": 9.4e-06, "900 K": 0.0014}}, "undoped_carriers_of_each_sign_per_cm3": {"600 K": 150000000000000.0, "900 K": 2.7e+16}, "fermi_level_below_the_valence_band_top_eV": {"300 K": [-0.08, -0.02, 0.07, 0.29], "600 K": [-0.22, -0.1, 0.03, 0.28], "900 K": [-0.39, -0.21, -0.02, 0.26]}, "conductivity_mass_in_electron_masses": {"300 K": [0.69, 0.69, 0.67, 0.85], "600 K": [0.7, 0.7, 0.71, 0.87], "900 K": [0.75, 0.75, 0.76, 0.91]}, "seebeck_mass_in_electron_masses": {"300 K": [1.1, 1.1, 1.2, 1.1], "600 K": [1.2, 1.2, 1.2, 1.2], "900 K": [1.2, 1.2, 1.2, 1.1]}, "highest_power_factor_over_relaxation_time_1e10_W_per_m_K2_s": {"300 K": 8.1, "600 K": 21, "900 K": 33}, "doping_at_that_power_factor_per_cm3": {"300 K": 1e+20, "600 K": 3e+20, "900 K": 4e+20}, "seebeck_coefficient_at_that_power_factor_microvolt_per_K": {"300 K": 132, "600 K": 147, "900 K": 158}, "gap_of_these_bands_eV": 1.4}, "ground_state": {"method": "r²SCAN+rVV10", "program": "dft", "energy_above_hull_meV_per_atom": 0, "magnetic_order": "none"}, "notes_on_the_results": {"notes": ["The bands are r²SCAN's, corrected by a fit to HSE06's own levels at 36 k-points. Near the edges the fit misses a point that is left out of it by about 6 meV, on average.", "The bands have a gap of 1.40 eV, against a gap of 1.05 eV in r²SCAN with spin–orbit coupling.", "The sums count the calculated bands' states within 1.2 eV of the band edges, with BoltzTraP2's limit on the Fermi function's argument (fd._FD_XMAX) set to 60. For the second set, our script finds the mean squared velocity at each energy in bins of 0.005 meV, on up to eight randomly shifted k-meshes.", "BoltzTraP2 interpolated the bands from 161 k-points that symmetry leaves distinct, and misses further points near the edges by about 2 meV. The crystal's lattice planes lie up to 13.1 Å apart, so each k-point near a band edge was put on a line of 12 across the zone, at right angles to those planes. As a check, the sums were repeated with lines of half as many, and with a Fourier series that is smoother from one line to the next, each time with other random shifts. That changes the given tables of Seebeck coefficients and conductivities by 2% or less, with a coefficient's size taken as at least 86 μV/K and at most 500.", "The undoped values hang on the gap, and the coefficient above all on the assumption that electrons and holes have the same relaxation time. At 600 and 900 K the two sets disagree even in its sign, so the bands alone don't settle it. At 600 and 900 K they hold only for a perfect crystal, since a real one's defects can outnumber so few carriers. At 300 K so few carriers cross the gap that they aren't given.", "The remaining notes are on the crystal's structure and ground state.", "At its size, the gap in r²SCAN+rVV10 is typically 20 to 40% too narrow, by our tests, and can be under half the real one."]}, "run_times": {"this_property": ["r²SCAN single point, 2 runs (24 atoms): 18 s (32 k-points) and 41 s (108 k-points) on 4 vCPUs (AMD EPYC 9R45).", "r²SCAN single point with band energies (24 atoms, 32 k-points, bands at 40 k-points): 27 s on 16 vCPUs (AMD EPYC).", "r²SCAN single point with band energies, 2 runs (24 atoms, 32 k-points): 33 s (bands at 8 k-points) and 34 s (bands at 13 k-points) on 4 vCPUs (AMD EPYC).", "r²SCAN+SOC single point with band energies, 9 runs (24 atoms, 32 k-points): from 45 s (bands at 6 k-points) to 2.6 min (bands at 33 k-points) on 16 vCPUs, summing to 14 min.", "Gaussian-process model of a hybrid's correction to the bands, 3 runs: 2 s each on 4 vCPUs (AMD EPYC), summing to 6 s.", "HSE06+SOC single point with band energies, 5 runs (24 atoms, 18 k-points, bands at 6 k-points, light settings): 10 to 19 min each on 16 vCPUs (AMD EPYC), summing to 79 min.", "BoltzTraP2, band interpolation and Boltzmann transport, 3 runs (24 atoms, 36 bands): from 36 s (116 irreducible k-points) to 40 s (161 irreducible k-points) on 4 vCPUs (AMD EPYC), summing to 1.9 min.", "Together these used 25 vCPU-hours."]}}